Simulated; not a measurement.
{"formula": "Ba2SnF8", "space_group": "C2/m", "property": "Mössbauer parameters", "of": {"nucleus": "119Sn"}, "method": {"name": "r²SCAN", "program": "dft", "known_error": "In our tests its isomer shifts missed 27 measured ones by 0.12 mm/s on average, and its splittings were typically a quarter off, and too large for tin(II)."}, "notes": ["The parameters are for atoms at rest. Velocities are for the γ ray of 23.87 keV. The splitting has the sign of eQVzz, for the excited level's tabulated quadrupole moment Q of −132 mb (Stone, IAEA, INDC(NDS)-0833, 2021).", "The isomer shift is against CaSnO₃ or SnO₂, from the density at the nucleus by a straight line that is fitted to the measured shifts of 27 sites. How well it ranks similar crystals hasn't been tested.", "Spin–orbit coupling is left out, which can move the gradients at and beside Sn. In our tests it moved some heavy elements' by next to nothing, and Bi's in Bi₂Se₃ by over half.", "The remaining notes are on the crystal's structure and ground state.", "The gap of a halide in r²SCAN is typically 25 to 35% too narrow, by our tests."], "values": {"sites": {"Sn": {"isomer_shift_mm_per_s": -0.29, "quadrupole_splitting_mm_per_s": 0.63, "Vzz_1e21_V_per_m2": -7.37, "asymmetry": 0.44, "Vzz_axis": "towards a neighbouring F"}}}, "structure": {"cell": {"a": 10.735, "b": 8.048, "c": 4.952, "beta": 109.13}, "sites": [["Ba", "4i", 0.3363, 0, 0.6409], ["Sn", "2a", 0, 0, 0], ["F", "4i", 0.1121, 0, 0.7611], ["F", "4i", 0.4111, 0, 0.1928], ["F", "8j", 0.1197, 0.1707, 0.2442]], "relaxed_in": "r²SCAN", "starting_structure": "a calculated one from the Alexandria database"}, "ground_state": {"method": "r²SCAN", "program": "dft", "energy_above_hull_meV_per_atom": 35, "magnetic_order": "none"}, "notes_on_the_results": {"notes": ["By Löwdin's projections, Sn's valence shell holds 0.71 s and 1.20 p electrons, of which the p orbital along the axis of Vzz holds 0.40 electrons, and the two across it 0.40 each on average. These counts move charge from anions to cations, so they compare only between sites with like neighbours, and to about 0.03 electron. In our tests an imbalance of under 0.2 electron followed the gradient poorly. In a few test crystals an s electron was worth about +3.6 mm/s of shift, and a p electron −0.4."]}, "run_times": {"this_property": ["r²SCAN single point with electric field gradients (11 atoms, 200 k-points): 16 s on 4 vCPUs (AMD EPYC).", "r²SCAN single point (11 atoms, 200 k-points): 20 s on 4 vCPUs (AMD EPYC).", "Together these used 2.4 vCPU-minutes."]}}